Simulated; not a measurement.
{"formula": "YSc2ZrN4", "space_group": "R3m", "property": "plasma frequency and Fermi velocity", "method": {"name": "r²SCAN", "program": "The DFT code and BoltzTraP2 26.3.1", "known_error": "In our tests on 28 metals, its plasma frequencies missed the measured ones by 13% in the median and were mostly too high, most of all in the magnets Fe and FeSn, at 1.7 and 2.6 times the measured."}, "notes": ["BoltzTraP2 interpolated the bands from 198 irreducible k-points. The sums over the Fermi surface are at 300 K, without spin–orbit coupling. The plasma frequency is Drude's, unscreened. All electrons are taken to have one mean free path λ, which isn't calculated. Correlations that make electrons heavier are left out."], "structure": {"cell": {"a": 3.259, "c": 32.075}, "sites": [["Y", "3a", 0, 0, 0], ["Sc", "3a", 0, 0, 0.2489], ["Sc", "3a", 0, 0, 0.5029], ["Zr", "3a", 0, 0, 0.754], ["N", "3a", 0, 0, 0.1276], ["N", "3a", 0, 0, 0.3809], ["N", "3a", 0, 0, 0.6221], ["N", "3a", 0, 0, 0.8749]], "relaxed_in": "r²SCAN", "starting_structure": "a calculated one, made by putting other elements into a structure from the Materials Project or the Crystallography Open Database and relaxing it with the learned potential PET-OMat"}, "values": {"plasma_frequency_eV": 4.23, "rms_fermi_velocity_1e5_m_per_s": 7.45, "resistivity_times_mean_free_path_1e-16_ohm_m2": 20.8, "lowest_plasma_frequency_eV": 2.94, "highest_plasma_frequency_eV": 4.75, "resistivity_times_mean_free_path_along_best_axis_1e-16_ohm_m2": 16.8, "resistivity_times_mean_free_path_along_worst_axis_1e-16_ohm_m2": 40.2}, "ground_state": {"method": "r²SCAN", "program": "dft", "energy_above_hull_meV_per_atom": 38, "magnetic_order": "none"}, "notes_on_the_results": {"notes": ["The plasma frequency is 4.75 eV in the ab plane and 2.94 along c, with a root mean square of 4.23. On their own k-mesh, these sums have 0.15 states per eV and atom at the Fermi level.", "The resistivity times λ is 16.8 × 10⁻¹⁶ Ω m² in the ab plane and 40.2 along c, with a harmonic mean of 20.8."]}, "run_times": {"this_property": ["r²SCAN single point with band energies, 2 runs (8 atoms, 432 k-points): 13 s (bands at 88 k-points) and 16 s (bands at 198 k-points) on 4 vCPUs (AMD EPYC).", "r²SCAN single point with band energies (8 atoms, 432 k-points, bands at 320 k-points): 12 s on 16 vCPUs (AMD EPYC).", "BoltzTraP2, band interpolation and Boltzmann transport, 2 runs (8 atoms, 2 bands): 6 s (88 irreducible k-points) and 6 s (198 irreducible k-points) on 4 vCPUs (AMD EPYC).", "Together these used 5.9 vCPU-minutes."]}}